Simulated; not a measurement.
{"series": "A free film of polar orthorhombic (Pca2₁) ZrO2 with (101) faces, 8 layers of cations thick, at -3% biaxial strain", "what_changes": "what cancels the polarisation's bound charge", "about": "These values are gathered from the members' own records, and the series may have further members that aren't given here. A pair of members is compared in the methods that have both. The methods disagree on it if two put it in opposite orders, each by more than any stated margin, and it's otherwise too close to tell if one is within that margin. Signs are counted likewise. A percentage is null where the mean size is within the margin. Agreement between methods doesn't show that they're right.", "quantities": [{"quantity": "the film's gap, in eV", "methods_and_checks": [{"for": ["nothing"], "about": "Single points, in VASP unless another code is named, on r²SCAN+rVV10 structures that the learned potential PET-MAD searched, at 0 K with static nuclei. One-shot HSE06 is HSE06's energy and levels on r²SCAN+rVV10's orbitals, without self-consistency. The crystals' ionisation energies in HSE06, one-shot or self-consistent, against 9 from photoemission on oxides and GaN: 7% off on average (our mark is 10%), and 3 are too large in size; the changes between them are 71% off (mark 50%), and 24 of 27 go the right way. This missed our marks. A search with twice the effort, from another seed, found a lower form, by over 0.02 J/m², in 0 of 40 bare films that keep their phase. The largest gain was 0.00 J/m², or 0% of their mean surface energy. The records give the forms so found, but a film with no such start may have missed as much. One-shot gaps are wider than self-consistent ones by 10% in TiO2, 32% in CeO2, and within 5% of them in our other compounds that had both."}, {"for": ["1 × (OH⁻ added on the polarisation's positive face and H⁺ added on its negative one)"], "about": "Single points, in VASP unless another code is named, on r²SCAN+rVV10 structures that the learned potential PET-MAD searched, at 0 K with static nuclei. One-shot HSE06 is HSE06's energy and levels on r²SCAN+rVV10's orbitals, without self-consistency. The crystals' ionisation energies in HSE06, one-shot or self-consistent, against 9 from photoemission on oxides and GaN: 7% off on average (our mark is 10%), and 3 are too large in size; the changes between them are 71% off (mark 50%), and 24 of 27 go the right way. This missed our marks. A search with twice the effort, from another seed, found a lower form, by over 0.02 J/m², in 3 of 34 films with an ending or moved ions that keep their phase. The largest gain was 0.09 J/m², or 8% of their mean surface energy. The records give the forms so found, but a film with no such start may have missed as much. With hydrogen on the faces, the levels depend on which of several nearly tied arrangements is lowest. In 33 of our first 94 watered films with several forms, those within 0.1 eV of each other differed by over 0.5 eV in the vacuum's step, and by up to 1.9 eV, or 30% of an ionisation energy. One-shot gaps are wider than self-consistent ones by 10% in TiO2, 32% in CeO2, and within 5% of them in our other compounds that had both."}], "members": [{"member": "nothing", "note": "It has left its phase, as it was cut.", "r²SCAN+rVV10": 3.39, "one-shot HSE06": 4.6, "HSE06": 4.48}, {"member": "1 × (OH⁻ added on the polarisation's positive face and H⁺ added on its negative one)", "r²SCAN+rVV10": 3.86, "one-shot HSE06": 5.04, "HSE06": 4.99}], "agreement": {"margin": 0.05, "all methods": {"on_each_member's_sign": {"agree": 2, "disagree": 0}, "on_each_pair's_order": {"agree": 1, "disagree": 0}}, "one-shot HSE06 against r²SCAN+rVV10": {"on_each_member's_sign": {"agree": 2, "disagree": 0}, "on_each_pair's_order": {"agree": 1, "disagree": 0}, "mean_difference": 1.19, "mean_absolute_difference_as_percent_of_the_mean_size": 33.0, "mean_absolute_difference_in_changes_between_members_as_percent_of_their_mean_size": 6.4}, "HSE06 against r²SCAN+rVV10": {"on_each_member's_sign": {"agree": 2, "disagree": 0}, "on_each_pair's_order": {"agree": 1, "disagree": 0}, "mean_difference": 1.11, "mean_absolute_difference_as_percent_of_the_mean_size": 30.6, "mean_absolute_difference_in_changes_between_members_as_percent_of_their_mean_size": 8.5}}}, {"quantity": "the vacuum's level beside the polarisation's negative face, over that beside its positive one, in eV", "methods_and_checks": [{"for": ["nothing"], "about": "Single points, in VASP unless another code is named, on r²SCAN+rVV10 structures that the learned potential PET-MAD searched, at 0 K with static nuclei. One-shot HSE06 is HSE06's energy and levels on r²SCAN+rVV10's orbitals, without self-consistency. It hasn't been checked against measurements. A search with twice the effort, from another seed, found a lower form, by over 0.02 J/m², in 0 of 40 bare films that keep their phase. The largest gain was 0.00 J/m², or 0% of their mean surface energy. The records give the forms so found, but a film with no such start may have missed as much."}, {"for": ["1 × (OH⁻ added on the polarisation's positive face and H⁺ added on its negative one)"], "about": "Single points, in VASP unless another code is named, on r²SCAN+rVV10 structures that the learned potential PET-MAD searched, at 0 K with static nuclei. One-shot HSE06 is HSE06's energy and levels on r²SCAN+rVV10's orbitals, without self-consistency. It hasn't been checked against measurements. A search with twice the effort, from another seed, found a lower form, by over 0.02 J/m², in 3 of 34 films with an ending or moved ions that keep their phase. The largest gain was 0.09 J/m², or 8% of their mean surface energy. The records give the forms so found, but a film with no such start may have missed as much. With hydrogen on the faces, the levels depend on which of several nearly tied arrangements is lowest. In 33 of our first 94 watered films with several forms, those within 0.1 eV of each other differed by over 0.5 eV in the vacuum's step, and by up to 1.9 eV, or 30% of an ionisation energy."}], "members": [{"member": "nothing", "note": "It has left its phase, as it was cut.", "r²SCAN+rVV10": 0.0, "r²SCAN": 0.0, "PBEsol": 0.0, "LDA": 0.0}, {"member": "1 × (OH⁻ added on the polarisation's positive face and H⁺ added on its negative one)", "r²SCAN+rVV10": 0.07, "r²SCAN": 0.06, "PBEsol": 0.08, "LDA": 0.11}], "agreement": {"margin": 0.05, "all methods": {"on_each_member's_sign": {"agree": 1, "disagree": 0, "too_close_to_tell": 1}, "on_each_pair's_order": {"agree": 1, "disagree": 0}}, "r²SCAN against r²SCAN+rVV10": {"on_each_member's_sign": {"agree": 1, "disagree": 0, "too_close_to_tell": 1}, "on_each_pair's_order": {"agree": 1, "disagree": 0}, "mean_difference": -0.005, "mean_absolute_difference_as_percent_of_the_mean_size": null, "mean_absolute_difference_in_changes_between_members_as_percent_of_their_mean_size": 14.3}, "PBEsol against r²SCAN+rVV10": {"on_each_member's_sign": {"agree": 1, "disagree": 0, "too_close_to_tell": 1}, "on_each_pair's_order": {"agree": 1, "disagree": 0}, "mean_difference": 0.005, "mean_absolute_difference_as_percent_of_the_mean_size": null, "mean_absolute_difference_in_changes_between_members_as_percent_of_their_mean_size": 14.3}, "LDA against r²SCAN+rVV10": {"on_each_member's_sign": {"agree": 1, "disagree": 0, "too_close_to_tell": 1}, "on_each_pair's_order": {"agree": 1, "disagree": 0}, "mean_difference": 0.02, "mean_absolute_difference_as_percent_of_the_mean_size": null, "mean_absolute_difference_in_changes_between_members_as_percent_of_their_mean_size": 57.1}}}]}